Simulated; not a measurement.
{"formula": "Sr5Al9", "space_group": "R-3m", "property": "pair of antisites", "of": {"defect": "Al and Sr on each other's sites", "charge": 0}, "method": {"name": "r²SCAN supercell, relaxed in a fixed cell", "program": "dft", "known_error": "It wasn't checked against measurement; in our tests larger cells changed it by up to 0.52 eV, and may change it by more where the two atoms aren't neighbours or leave their sites."}, "notes": ["An element's sites are numbered in the order in which the structure lists them."], "structure": {"cell": {"a": 5.861, "c": 35.612}, "sites": [["Sr", "3a", 0, 0, 0], ["Sr", "6c", 0, 0, 0.1832], ["Sr", "6c", 0, 0, 0.283], ["Al", "3b", 0, 0, 0.5], ["Al", "6c", 0, 0, 0.3764], ["Al", "18h", 0.1632, 0.8368, 0.1011]], "relaxed_in": "r²SCAN", "starting_structure": "a measured one from the Crystallography Open Database"}, "values": {"energy_to_exchange_two_nearby_atoms_eV": null}, "ground_state": {"method": "r²SCAN", "program": "dft", "energy_above_hull_meV_per_atom": 0, "magnetic_order": "none"}, "notes_on_the_results": {"notes": ["Its energy isn't settled. Of the 29 atoms over 5.0 Å away, it moves 2 by more than the 0.5 Å that is allowed. The largest such move is Al's 0.65 Å, so the supercell may be too small for it, or the crystal unstable. In a supercell of 56 atoms that repeats every 11.7 Å, the calculation gave 2.94 eV for the exchange of Al3–Sr3 (3.44 Å). A lone swap's energy in this crystal may be very different, so nothing here counts as a value. A learned potential (PET-OMat) gave DFT its first guess. Al2–Sr3 (3.39 Å) and Al3–Sr1 (3.96 Å) don't count, since on relaxing one of the two atoms goes back to its own site. But the exchange of Al2–Sr3 (3.39 Å) then leaves another defect, with an atom of Al 1.7 Å from the nearest Al site. That takes only about 2.4 eV, on the relaxation's k-points and with no further check, so the crystal may disorder more easily than its swap suggests."]}, "run_times": {"this_property": ["The learned potential PET-OMat, relaxations of a supercell with an antisite pair, 2 runs (56 atoms): 37 s (1 defect position) and 58 s (11 defect positions) on 16 vCPUs (AMD EPYC).", "r²SCAN relaxation in a fixed cell, 13 runs (56 atoms, 16 k-points): from 26 s (5 steps) to 81 s (17 steps) on 16 vCPUs, summing to 11 min.", "r²SCAN single point, 7 runs: from 8 s (14 atoms, 400 k-points) to 4.1 min (56 atoms, 100 k-points) on 16 vCPUs (Intel Xeon), summing to 17 min.", "r²SCAN single point (14 atoms, 64 k-points): 9 s on 4 vCPUs (Intel Xeon).", "Together these used 7.9 vCPU-hours.", "Its runs, timed or not, include those on the perfect crystal."]}}